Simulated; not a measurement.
{"formula": "Cu2PtO5", "space_group": "C2/c", "property": "magnetic ground state among collinear orders", "method": {"name": "r²SCAN+U (U = 3 eV on Cu)", "program": "dft", "known_error": "It can choose the wrong order, or give one to a crystal that really has none, and on three antiferromagnets of divalent Cu in our tests, r²SCAN with a U made the strongest coupling 1.3 to 1.9 times the measured one. Its competing phases and elements may have used any of our builds. Put on one zero, their energies agreed within 0.13 meV per atom in nine of ten, but about one magnetic run in fifty ended in another state."}, "notes": ["The moments are spins alone, and a site's is that within a sphere whose radius is about 0.4 of its atom's shortest bond.", "A label such as O1 counts that element's sites, in the structure's order.", "The values with spin–orbit coupling rest on a further run, with no atom moved and the spins started along c. All the others leave it out."], "caution": "Some of these results are doubtful; see the notes after them.", "values": {"magnetic_order": "antiferromagnetic", "kind_of_order_is_decided_in_this_method": true, "net_moment_μB_per_formula_unit": 0.0, "site_moments_μB": {"Cu": [0.87, -0.87, 0.65, -0.65], "Pt": [0.26, -0.26], "O1": [0.04, -0.04], "O2": [0.17, -0.17, 0.04, -0.04], "O3": [0.41, -0.41, 0.31, -0.31]}, "with_spin_orbit": {"sizes_of_spin_moments_μB": {"Cu": {"from": 0.65, "to": 0.87}, "Pt": 0.24, "O": {"from": 0.04, "to": 0.4}}}, "without_it_on_the_same_k_points": {"sizes_of_spin_moments_μB": {"Cu": {"from": 0.65, "to": 0.87}, "Pt": 0.26, "O": {"from": 0.04, "to": 0.41}}}, "list_of_orders": [{"order": "parallel spins", "energy_meV_per_magnetic_atom": 0}, {"order": "the ground state's order (spins opposed in none of the Cu–Cu pairs at 2.70 Å, all at 3.18 Å and half at 3.43 Å)", "energy_meV_per_magnetic_atom": 17.9}, {"order": "spins opposed in all of the Cu–Cu pairs at 2.70 Å, none at 3.18 Å and none at 3.43 Å", "energy_meV_per_magnetic_atom": 21}, {"order": "spins opposed in half of the Cu–Cu pairs at 2.70 Å, all at 3.18 Å and half at 3.43 Å", "energy_meV_per_magnetic_atom": 30}]}, "structure": {"cell": {"a": 9.696, "b": 5.295, "c": 7.008, "beta": 111.4}, "sites": [["Cu", "8f", 0.1265, 0.479, 0.2142], ["Pt", "4a", 0, 0, 0], ["O", "4e", 0, 0.8194, 0.25], ["O", "8f", 0.0783, 0.3363, 0.4492], ["O", "8f", 0.1914, 0.1444, 0.146]], "relaxed_in": "r²SCAN+U (U = 3 eV on Cu)", "starting_structure": "a calculated one from the Alexandria database"}, "ground_state": {"method": "r²SCAN+U", "program": "dft", "energy_above_hull_meV_per_atom": 111}, "notes_on_the_results": {"notes": ["By their coarse meshes of k-points, the list's energies can be several meV off.", "Spins are parallel out to 2.68 Å, and opposed in all of the Cu–Cu pairs at 3.12 Å and in half at 3.48 Å.", "This is the lowest state found from 14 collinear starts. The list's distances and energies, per Cu, are from rougher runs with fewer k-points, on the structure relaxed from parallel spins. With the two compared states relaxed and with the full k-points, this state lies 25 meV per Cu below parallel spins. The list leaves out further states, from +46 up.", "In its magnetic order, a distortion strains the crystal by up to 2.1% and shifts atoms by up to 0.07 Å, which is averaged out in the structure that is given. Before that averaging, half of Cu has 6 O (5 at 1.88 to 2.06 and 1 at 2.35 Å) and half has 6 O at 1.90 to 2.14 Å.", "The electrons with a U may settle in several states, and this is the lowest that a search found in this cell.", "The crystal comes out as a metal with its U, which suits insulators: a U favours moments, and an order of charges or orbitals that would open a gap can be missed."]}}